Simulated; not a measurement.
{"formula": "Ba6Y3Cu6Co3O22", "space_group": "P2/m", "property": "magnetic ground state among collinear orders", "method": {"name": "r²SCAN+U (U = 2.3 eV on Co)", "program": "dft", "known_error": "On oxides and halides with a U in our tests, it told rightly whether a magnet has a net moment or is an antiferromagnet in 158 of 184, missed measured ordered moments by 0.3 μB on average, and gave an order to 10 of 11 that really have none. Its competing phases and elements may have used any of our builds. Put on one zero, their energies agreed within 0.13 meV per atom in nine of ten, but about one magnetic run in fifty ended in another state."}, "notes": ["The moments are spins alone, and a site's is that within a sphere whose radius is about 0.4 of its atom's shortest bond.", "A label such as Cu3 counts that element's sites, in the structure's order.", "The polarisation is averaged over about 0.1 eV.", "Moments that are too large can reverse the polarisation's sign, as they do in iron.", "r²SCAN binds monovalent Cu in oxides too weakly against divalent Cu and the metal, by about 0.1 eV for each Cu atom in our test against measurement. So it makes Cu₂O unstable against CuO and Cu, though the real one is stable."], "caution": "Some of these results are doubtful; see the notes after them.", "values": {"magnetic_order": "ferrimagnetic", "kind_of_order_is_decided_in_this_method": false, "net_moment_μB_per_formula_unit": 8.39, "magnetisation_T": 0.19, "site_moments_μB": {"Cu3": 0.34, "Cu2": 0.09, "Cu1": -0.51, "Co1": 1.81, "Co2": 2.46, "O1": -0.1, "O4": 0.06, "O7": 0.18, "O8": 0.16, "O11": 0.16, "O6": 0.03}, "spin_polarisation_at_fermi_level_percent": 26, "list_of_orders": [{"order": "parallel spins on Co1 and Co2 with Cu1 opposed", "energy_meV_per_magnetic_atom": 0}, {"order": "spins opposed in none of the Co1–Co2 pairs at 3.74 Å, none of the Co1–Co1 pairs at 3.86 Å, none of the Co2–Co2 pairs at 3.86 Å, none at 4.19 Å and all at 11.60 Å", "energy_meV_per_magnetic_atom": 1.7}, {"order": "parallel spins on Co1 and Co2 with Cu3 opposed", "energy_meV_per_magnetic_atom": 1.9}, {"order": "spins opposed in all of the Co1–Co2 pairs at 3.74 Å, all of the Co1–Co1 pairs at 3.86 Å, all of the Co2–Co2 pairs at 3.86 Å, all at 4.19 Å and all at 11.60 Å (0.5 μB on Cu)", "energy_meV_per_magnetic_atom": 33}]}, "structure": {"cell": {"a": 11.666, "b": 3.856, "c": 12.252, "beta": 108.5}, "sites": [["Ba", "2m", 0.1115, 0, 0.3191], ["Ba", "2m", 0.2312, 0, 0.6806], ["Ba", "2m", 0.4381, 0, 0.3157], ["Y", "1a", 0, 0, 0], ["Y", "2m", 0.3316, 0, 0.9969], ["Cu", "2n", 0.1166, 0.5, 0.8512], ["Cu", "2n", 0.2138, 0.5, 0.1389], ["Cu", "2n", 0.4543, 0.5, 0.8587], ["Co", "1f", 0, 0.5, 0.5], ["Co", "2n", 0.3207, 0.5, 0.5008], ["O", "2m", 0.1264, 0, 0.8809], ["O", "2m", 0.2078, 0, 0.1232], ["O", "2m", 0.3442, 0, 0.5007], ["O", "2m", 0.4603, 0, 0.879], ["O", "2n", 0.0444, 0.5, 0.1236], ["O", "2n", 0.0524, 0.5, 0.6593], ["O", "2n", 0.1555, 0.5, 0.5006], ["O", "2n", 0.293, 0.5, 0.3468], ["O", "2n", 0.2928, 0.5, 0.8729], ["O", "2n", 0.3715, 0.5, 0.1189], ["O", "2n", 0.396, 0.5, 0.6553]], "relaxed_in": "r²SCAN+U (U = 2.3 eV on Co)", "starting_structure": "a calculated one from the Materials Project"}, "ground_state": {"method": "r²SCAN+U", "program": "dft", "energy_above_hull_meV_per_atom": 27}, "notes_on_the_results": {"notes": ["By their coarse meshes of k-points, the list's energies can be several meV off.", "The crystal's relaxation began in space group P-1 with 40 atoms in the primitive cell, and ended within 0.03 Å of the higher symmetry of space group P2/m.", "The magnetic order is undecided, since the lowest states are too close to rank with confidence. One of them has opposed spins and no net moment, and the values are for another. Spins are parallel out to 3.86 Å, and opposed in all of the Co1–Cu1 pairs at 4.08 Å and in none of the Co2–Co2 pairs at 4.19 Å. That leaves out the Cu atoms with smaller moments. The pairs that O bridges at over 140° are Co–O–Co at 3.74 Å (180°) and 3.86 Å (164°), all parallel; Cu–O–Cu at 3.86 Å (160 to 166°) and 3.91 Å (168°), 1/3 opposed; and Co–O–Cu at 4.08 Å (180°) and 4.16 Å (169°), half opposed.", "This is the lowest state found from 48 collinear starts. The list's distances and energies, per magnetic atom, are from rougher runs with fewer k-points, on the structure relaxed from parallel spins. With the two compared states relaxed and with the full k-points, the best other state whose large spins aren't parallel lies 0.3 meV per magnetic atom higher. The list leaves out further states, from +4.4 up. The atoms that count as magnetic here are 1/3 of the Cu and all of the Co.", "The electrons with a U may settle in several states, and this is the lowest that a search found in this cell.", "The crystal comes out as a metal with its U, which suits insulators: a U favours moments, and an order of charges or orbitals that would open a gap can be missed."]}}